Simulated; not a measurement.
{"formula": "YZrFe6B4", "space_group": "Pmmm", "property": "relaxed structure and formation energy", "method": {"name": "r²SCAN", "program": "dft", "known_error": "On magnetic metals in our tests, it missed measured formation enthalpies by 0.08 eV per atom and volumes by 2% on average. Its competing phases and elements may have used any of our builds. Put on one zero, their energies agreed within 0.13 meV per atom in nine of ten, but about one magnetic run in fifty ended in another state."}, "notes": ["A learned potential took the relaxation's first steps, and DFT finished it. No distortion of lower symmetry was looked for, except any that an order of spins or orbitals brings, so the crystal may be unstable against one.", "The hull is built from a list of measured and predicted phases of these elements, in the same method. Most of those were relaxed by a learned potential and then loosely by DFT, which in a few left the potential's cell as it was.", "In our tests the cohesive energies of 22 transition metals missed by 0.4 eV per atom on average, and a compound carries its elements' errors in proportion.", "The states at the Fermi level are averaged over about 0.1 eV.", "A label such as Fe1 counts that element's sites, in the structure's order.", "Our list of phases has no other structure of this formula, so none was compared.", "r²SCAN puts the magnetic metals Cr, Fe and Co too low in energy beside many of their compounds, so one that has been made can seem unstable, most of all where that element is among its competing phases. In our tests, the formation energies of CoSb, Co₂P, Zr₂Co, HfCo₂, FeGe, FeSi and Cr₃Si lay about 0.1 to 0.2 eV per atom above measured ones, but those of Pt's alloys with Cr or Fe (CrPt₃, FePt, FePt₃ and Fe₃Pt) lay about as far below.", "r²SCAN can give a metal moments that are too large, or that the real one lacks, and can choose the wrong order."], "structure": {"cell": {"a": 3.241, "b": 4.872, "c": 8.416}, "sites": [["Y", "1a", 0, 0, 0], ["Zr", "1g", 0, 0.5, 0.5], ["Fe", "1d", 0.5, 0, 0.5], ["Fe", "1f", 0.5, 0.5, 0], ["Fe", "4v", 0.5, 0.2522, 0.2555], ["B", "2q", 0, 0, 0.3397], ["B", "2r", 0, 0.5, 0.1719]], "relaxed_in": "r²SCAN", "before_relaxation": {"source": "a calculated one, made by putting other elements into a structure from the Materials Project or the Crystallography Open Database and relaxing it with the learned potential PET-OMat", "space_group": "Pmmm", "cell": {"a": 3.055, "b": 4.993, "c": 8.569}, "sites": [["Y", "1a", 0, 0, 0], ["Zr", "1g", 0, 0.5, 0.5], ["Fe", "1d", 0.5, 0, 0.5], ["Fe", "1f", 0.5, 0.5, 0], ["Fe", "4v", 0.5, 0.2545, 0.2568], ["B", "2q", 0, 0, 0.3343], ["B", "2r", 0, 0.5, 0.1697]]}}, "values": {"formation_energy_eV_per_atom": -0.258, "energy_above_hull_meV_per_atom": 170, "cohesive_energy_eV_per_atom": 5.47, "band_gap_eV": 0.0, "states_at_fermi_level_per_eV_per_atom": 0.49, "unenhanced_sommerfeld_coefficient_mJ_per_K2_per_mol_of_atoms": 1.15, "density_g_per_cm3": 6.98, "volume_Å3_per_atom": 11.07, "magnetic_order": "ferromagnetic", "kind_of_order_is_decided_in_this_method": true, "net_moment_μB_per_formula_unit": 9.19, "dimensions_of_bonding": 3, "is_polar": false, "nearest_neighbours_Å": {"Fe–B": 2.11, "Zr–B": 2.76, "Y–B": 2.83}, "neighbours": {"Y": "6 B (4 at 2.83 and 2 at 2.86 Å), 12 Fe (4 at 2.93 and 8 at 2.96 Å) and 2 Y at 3.24 Å", "Zr": "6 B (2 at 2.76 and 4 at 2.78 Å), 12 Fe (8 at 2.88 and 4 at 2.93 Å) and 2 Zr at 3.24 Å", "Fe1": "4 B at 2.11 Å, 4 Fe at 2.40 Å and 4 Zr at 2.93 Å", "Fe2": "4 B at 2.17 Å, 4 Fe at 2.47 Å and 4 Y at 2.93 Å", "Fe3": "4 B (2 at 2.14 and 2 at 2.15 Å), 4 Fe at 2.40 to 2.47 Å, 2 Zr at 2.88 Å and 2 Y at 2.96 Å", "B1": "6 Fe (2 at 2.11 and 4 at 2.15 Å), 2 Zr at 2.78 Å and 1 Y at 2.86 Å [BFe₆Zr₂Y tricapped trigonal prism]", "B2": "6 Fe (4 at 2.14 and 2 at 2.17 Å), 1 Zr at 2.76 Å and 2 Y at 2.83 Å [BFe₆ZrY₂ tricapped trigonal prism]"}, "lowest_mixture_of_other_formulas": [{"formula": "Fe", "share_of_atoms": 0.354}, {"formula": "ZrB2", "space_group": "P6/mmm", "share_of_atoms": 0.25, "formation_energy_eV_per_atom": -1.063, "structure_is_from": "the Materials Project"}, {"formula": "Y2B5", "space_group": "P2_1/c", "share_of_atoms": 0.219, "formation_energy_eV_per_atom": -0.668, "structure_is_by_analogy": true}, {"formula": "Y2Fe14B", "space_group": "P4_2/mnm", "share_of_atoms": 0.177, "formation_energy_eV_per_atom": -0.089, "structure_is_from": "the Materials Project"}], "energy_above_that_mixture_meV_per_atom": 170}, "notes_on_the_results": {"notes": ["The formation energy is relative to hcp Y (ferromagnetic in r²SCAN, unlike the real metal; the moments lower that metal by about 40 meV per Y atom), ω-Zr (lower in r²SCAN than its usual form), ferromagnetic bcc Fe and α-rhombohedral B."]}, "run_times": {"relaxation_and_ground_state": ["The learned potential PET-OMat, first guess at the structure, which DFT may not use (12 atoms): 10 s on 4 vCPUs (Intel Xeon).", "r²SCAN single point, 4 runs (spin-polarised): from 45 s (12 atoms, 72 k-points) to 3.2 min (24 atoms, 192 k-points, light settings) on 4 vCPUs, summing to 6.1 min.", "r²SCAN relaxation, 2 runs (12 atoms, spin-polarised): 34 s (288 k-points, 9 steps) and 43 s (616 k-points, 10 steps) on 16 vCPUs.", "r²SCAN relaxation, 2 runs (spin-polarised): 2.5 min (12 atoms, 288 k-points, 10 steps) and 2.8 min (24 atoms, 160 k-points, 7 steps) on 4 vCPUs.", "r²SCAN relaxation (12 atoms, 672 k-points, spin-polarised, 11 steps): 7 s on one H100 GPU.", "r²SCAN single point, 23 runs: from 14 s (12 atoms, 352 k-points, light settings) to 2.5 min (12 atoms, 672 k-points, spin-polarised) on 4 vCPUs, summing to 22 min.", "r²SCAN single point (12 atoms, 616 k-points, spin-polarised): 10 s on 16 vCPUs (AMD EPYC).", "r²SCAN single point with band energies (12 atoms, 672 k-points, bands at 294 k-points, spin-polarised): 79 s on 4 vCPUs (Intel Xeon 6975P-C).", "Together these used 2.7 vCPU-hours and 7 s of an H100."]}}